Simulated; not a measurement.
{"formula": "C32H26O6", "space_group": "P-1", "property": "refractive index and optical absorption", "method": {"name": "r²SCAN+rVV10 by independent particles, moved to HSE06's gap, without excitons, local fields, phonons or spin–orbit coupling", "program": "dft", "known_error": "In our tests on three crystals of molecules or rare-gas atoms the refractive index was 6 to 9% too high, partly because their relaxed cells are denser than the measured ones."}, "notes": ["Local fields, which are strong in a molecule or a molecular ion, would lower the index most along its bonds, and can halve the birefringence, though they hardly changed a carbonate's.", "The onsets rest on HSE06's gap, which is too narrow in such crystals, and leave out excitons, which lower a real edge and so take back much of that error, or reverse it. In our two tests, that gap lay 0.3 and 0.4 eV above the measured edge of absorption.", "Coordinates of k are in the reciprocal axes of the conventional cell.", "The remaining notes are on the crystal's structure and ground state.", "In a crystal of molecules, the gap in r²SCAN+rVV10 was typically 35 to 45% narrower than by G₀W₀ in our tests."], "values": {"refractive_index_at_long_wavelengths": 1.86, "electronic_permittivity": 3.45, "refractive_index_at_589_nm": 1.94, "refractive_index_at_589_nm_by_polarisation": {"at 34° from a": 1.61, "at 48° from c": 2.08, "at 45° from b": 2.11}, "birefringence_at_long_wavelengths": 0.426, "birefringence_at_589_nm": 0.499, "abbe_number": 10, "onset_of_direct_absorption_at_1_per_μm_eV": 3.01, "onset_above_band_gap_eV": 0.02, "onset_of_direct_absorption_at_10_per_μm_eV": 3.1, "direct_absorption_at_589_nm_per_μm": 0, "efficiency_of_an_ideal_solar_cell_0.5_μm_thick_by_direct_absorption_percent": 4.4}, "structure": {"cell": {"a": 7.352, "b": 8.17, "c": 10.553, "alpha": 68.69, "beta": 74.6, "gamma": 87.7}, "sites": [["C", "2i", 0.0226, 0.3403, 0.3739], ["C", "2i", 0.0375, 0.2928, 0.5103], ["C", "2i", 0.1192, 0.2523, 0.2873], ["C", "2i", 0.156, 0.1606, 0.5595], ["C", "2i", 0.1661, 0.1066, 0.7068], ["C", "2i", 0.1841, 0.8432, 0.914], ["C", "2i", 0.2325, 0.1166, 0.338], ["C", "2i", 0.2286, 0.6705, 0.9711], ["C", "2i", 0.2365, 0.9307, 0.7674], ["C", "2i", 0.2574, 0.0739, 0.4735], ["C", "2i", 0.3111, 0.0592, 0.1248], ["C", "2i", 0.3265, 0.5841, 0.8838], ["C", "2i", 0.3376, 0.8479, 0.6779], ["C", "2i", 0.3817, 0.6722, 0.7375], ["C", "2i", 0.399, 0.9466, 0.5218], ["C", "2i", 0.475, 0.5797, 0.2994], ["H", "2i", 0.0418, 0.6458, 0.4188], ["H", "2i", 0.0661, 0.5548, 0.6665], ["H", "2i", 0.1006, 0.2873, 0.1824], ["H", "2i", 0.1028, 0.9079, 0.9816], ["H", "2i", 0.1656, 0.0694, 0.1175], ["H", "2i", 0.1836, 0.6006, 0.0844], ["H", "2i", 0.394, 0.1824, 0.0552], ["H", "2i", 0.3574, 0.448, 0.9299], ["H", "2i", 0.3715, 0.9516, 0.0936], ["H", "2i", 0.3769, 0.5886, 0.2355], ["H", "2i", 0.4043, 0.612, 0.3911], ["H", "2i", 0.4225, 0.8549, 0.4664], ["H", "2i", 0.4005, 0.3302, 0.7628], ["O", "2i", 0.1051, 0.1963, 0.779], ["O", "2i", 0.322, 0.0163, 0.2654], ["O", "2i", 0.4726, 0.5969, 0.6452]], "relaxed_in": "r²SCAN+rVV10", "starting_structure": "a measured one from the Crystallography Open Database"}, "ground_state": {"method": "r²SCAN+rVV10", "program": "dft", "energy_above_hull_meV_per_atom": 215, "magnetic_order": "none"}, "notes_on_the_results": {"notes": ["Every transition is moved up by 0.78 eV, which makes the least direct gap 3.01 eV, as in HSE06. The band gap in HSE06 is 2.99 eV, and without phonons nothing is absorbed between the two.", "The transition across r²SCAN+rVV10's least direct gap, at the zone-boundary point k = (0.5, 0, 0.5), is weak: its Kane energy 2|p|²/m is 0.46 eV, as a mean over polarisations. The first transition at that point whose mean Kane energy is 1 eV or more lies 1.40 eV higher. But absorption is strong just above that gap, so the transition across the least direct gap doesn't describe the edge.", "Some polarisation reaches 1 per μm at 3.01 eV, and at 3.33 eV all of them do, a spread of 0.32 eV. The first polarisation lies at 28° from a and the last at 43° from a, 70° apart.", "Up to 10 eV, the mean ε₂, smoothed by 0.1 eV, has 5 peaks, of which the lowest in energy and the most prominent are 1.9 at 3.4 eV, 3.3 at 4.8 eV, 5.4 at 5.7 eV and 1.5 at 7.0 eV.", "Sunlight (AM1.5G) offers 1.9 mA/cm² above the band gap of 2.99 eV, of which a film 500 nm thick on a mirror, with no reflection at its front, absorbs 1.8. With only the radiative loss of a perfect absorber with that gap, a film's efficiency would be 4.4%.", "The remaining notes are on the crystal's structure and ground state.", "Its volume ends 6% smaller than in the measured structure from which it began. The calculation leaves out thermal and zero-point expansion."]}, "run_times": {"this_property": ["HSE06 single point with band energies (64 atoms, 18 k-points, bands at 6 k-points): 54 s on 32 vCPUs (Intel Xeon).", "r²SCAN+rVV10 single point with independent-particle optics (64 atoms, 36 k-points, 240 bands, k·p interpolation between the k-points): 84 s on 16 vCPUs (Intel Xeon).", "r²SCAN+rVV10 single point with independent-particle optics (64 atoms, 36 k-points, 1 k-point for the optics, 81 empty bands): 68 s on 16 vCPUs (Intel Xeon).", "Together these used 69 vCPU-minutes."]}}